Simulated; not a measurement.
{"formula": "Bi2Ti4O11", "space_group": "C2/c", "property": "pair of antisites", "of": {"defect": "Bi and Ti on each other's sites", "ends_as": "another defect, in which an exchanged atom lies far from the site that it was given", "charge": 0}, "method": {"name": "r²SCAN supercell, relaxed in a fixed cell", "program": "dft", "known_error": "It wasn't checked against measurement; in seven tests a larger cell changed it by up to 0.34 eV, and may change it by more where the two atoms aren't neighbours or leave their sites."}, "notes": ["Two nearby atoms of unlike elements, from among Bi and Ti, were exchanged in a supercell of 102 atoms that repeats every 9.3 Å, and all atoms were relaxed in the fixed cell.", "Only the neutral defect was calculated, though in a crystal with a gap a charged one may cost less.", "An element's sites are numbered in the order in which the structure lists them.", "The values leave out spin–orbit coupling."], "caution": "Some of these results are doubtful; see the notes after them.", "values": {"energy_to_exchange_two_nearby_atoms_eV": 2.77}, "structure": {"cell": {"a": 14.673, "b": 3.805, "c": 15, "beta": 93.01}, "sites": [["Bi", "8f", 0.1788, 0.1717, 0.3197], ["Ti", "8f", 0.0522, 0.2508, 0.6403], ["Ti", "8f", 0.1464, 0.26, 0.0171], ["O", "4e", 0, 0.7718, 0.25], ["O", "8f", 0.054, 0.2496, 0.9254], ["O", "8f", 0.0786, 0.2519, 0.1285], ["O", "8f", 0.1376, 0.2469, 0.5345], ["O", "8f", 0.1839, 0.259, 0.7228], ["O", "8f", 0.2308, 0.2335, 0.9171]], "relaxed_in": "r²SCAN", "starting_structure": "a measured one from the Crystallography Open Database"}, "ground_state": {"method": "r²SCAN", "program": "dft", "energy_above_hull_meV_per_atom": 0, "magnetic_order": "none"}, "notes_on_the_results": {"notes": ["The cheapest pair is Bi–Ti1 (3.83 Å), whose exchange takes 2.77 eV.", "The exchanged Bi ends 0.9 Å from the site that it was given, so the energy is that of what the swap turns into, and not of a plain pair of antisites. The distances that shorten by 0.4 Å or more, to under 3.6 Å, are 1 O–Ti from 2.96 to 1.71 Å, 1 Ti–Ti from 3.79 to 3.31 Å, 1 Ti–Ti from 3.97 to 3.44 Å, 1 Bi–Ti from 3.83 to 3.38 Å, 1 O–Ti from 3.39 to 2.79 Å, 1 O–Ti from 4.20 to 3.15 Å and 14 more, which may include new bonds. Besides, 1 Ti, 1 Bi and 1 O move by 0.6 to 2.4 Å.", "The crystal's gap in r²SCAN is 2.56 eV, and the swap leaves no level deep in it, and no free electrons or holes.", "A learned potential (PET-OMat) gave DFT its first guesses, and found no other low minimum by pushing the atoms around this pair, leaving aside any in which it goes back. Also relaxed: Bi–Ti2 (3.44 Å), 0.35 eV higher; Bi–Ti2 (3.72 Å), 1.05 eV higher. Further pairs were relaxed only with that potential, which puts Bi–Ti1 (3.87 Å), Bi–Ti1 (3.57 Å), Bi–Ti2 (3.79 Å) and Bi–Ti1 (3.97 Å) higher, though it can misrank them.", "The remaining notes are on the crystal's structure and ground state.", "Without spin–orbit coupling, a wide gap in r²SCAN of an oxide of Bi is typically within about 10% of the measured edge of absorption."]}, "run_times": {"this_property": ["The learned potential PET-OMat, relaxations of a supercell with an antisite pair (102 atoms, 7 defect positions): 3.0 min on 16 vCPUs (AMD EPYC).", "r²SCAN relaxation in a fixed cell, 4 runs (102 atoms, 4 k-points): from 48 s (8 steps) to 73 s (14 steps) on 16 vCPUs (AMD EPYC), summing to 3.9 min.", "r²SCAN single point, 8 runs: from 11 s (34 atoms, 48 k-points) to 82 s (102 atoms, 16 k-points) on 16 vCPUs (AMD EPYC), summing to 6.7 min.", "r²SCAN single point (34 atoms, 12 k-points): 15 s on 4 vCPUs (AMD EPYC).", "Together these used 3.6 vCPU-hours.", "Its runs, timed or not, include those on the perfect crystal."]}}